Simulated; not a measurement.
{"film": "TiSi2", "face": "C49-TiSi₂(021)", "precursor": "TiBr4", "co_reactants": ["Si2Cl6", "H2"], "about": "A calculated cycle of thermal atomic layer deposition (ALD), in growth on one face of the film itself, so it says nothing of nucleation on another material. Its values are calculated, and use a measurement only where they say so. The precursor and the process may never have been tried, and volatility wasn't calculated. * marks an adsorbed species, (g) a gas and (s) a solid. Formulas show which atoms are joined, and no multiple bonds.", "caveat": "In rev-vdW-DF2's tests of this slab with Cl, CO and an adatom, a finer k-mesh than the energies' moved an energy of adsorption by up to 0.010 eV (0.7%), a wider cell (where the site was the same) by 0.01 eV (0.8%), and more held layers by 0.04 eV (3.3%), where the percentages are of those energies' mean size. By rev-vdW-DF2's static energies this ending would take up more Si even at the film's Si-poor limit, so a lone fragment here binds to a face that would probably be partly covered. The solid TiSi2 of a cycle's reactions is the usual form, against which this one's static energy is -0.015 eV an atom in rev-vdW-DF2. The film is taken to be this form of the crystal, though it may grow in another, or be amorphous.", "series": ["Thermal ALD on C49-TiSi₂(021) with Si2Cl6 and then H2, in which the metal's precursor changes", "Thermal ALD on C49-TiSi₂(021) from TiBr4, in which the co-reactant changes", "Thermal ALD from TiBr4 and Si2Cl6 and then H2, in which the film or its face changes"], "conditions": "TiBr4 at 10 Pa for 2 s, then Si2Cl6 at 100 Pa for 10 s, then H2 at 100 Pa for 10 s, each followed by 5 s in vacuum.", "method": {"slab": "The slab was cut from the crystal at rev-vdW-DF2's lattice (a = 3.537, b = 13.585, c = 3.572 Å), and is 8.6 Å thick, with its lowest 56% of atoms held and Si outermost. In rev-vdW-DF2 it had the lowest surface energy, by only 0.1%, of 34 endings of 9 low-index faces that aren't polar, each in its smallest cell, at chemical potentials midway between those of the film's equilibria with its two neighbouring solids.", "dft": "Plane-wave PAW DFT in our DFT code. Each adsorbed fragment and each step was calculated alone on a slab about 11 to 14 Å wide. Learned potentials proposed poses and paths, and rev-vdW-DF2 gave the structures and the adsorbates' harmonic vibrations. r²SCAN+rVV10, optB88-vdW and RPBE are single points on those. optB88-vdW is close kin to rev-vdW-DF2, so their agreement shows little. RPBE has no dispersion, and can leave a molecule unbound on those structures, which acts as a false barrier to its landing, so its kinetics means little for bulky precursors.", "network": "The steps were listed by rule: the loss of each ligand, the scissions of small fragments, chosen transfers of H and of ligands, and the ways to volatile products. A step outside that list may be faster. A metal complex or silane that any of our cycles doses is taken only in the pose in which it lands, even where a step makes it on the face. Some have a form that is lower by 0.2 to about 2 eV, so such a step can be far too slow.", "rates": "Harmonic transition-state theory, on the adsorbates' own modes less a saddle's lowest, with those under 50 cm⁻¹ raised to that, and ideal gases with their full entropy. There's no tunnelling, and equivalent paths count once. Diffusion and a molecule's landing in its adsorbed state are assumed to have no barrier. An atom joins or leaves a solid, with no barrier, as a bare adatom. On a flat face a lone one usually lies well above the solid, so the last ligand may leave more easily at a real step or island. A metal atom can also do so with one of the face's O, as at a kink, and in a further run with one halogen. Either can give etching, which may or may not be real. Where DFT's layers of a compound film's own elements, or of Al or Zn, gather into islands, atoms also pass straight between those and the solids, which can speed etching as well as growth, though a step's values are a lone adatom's. Other atoms first have to leave theirs.", "simulation": "Our own mean-field rate equations, with 15 sites a nm² and nothing fitted to measurements, ran from the clean face for up to 100 cycles. Residues can go on building up for thousands, so even a growth that isn't marked as still changing may later fall, or stop. By-products never return, one with a metal, Si or B but no C or H leaves no faster than its vapour pressure in that functional allows (where it isn't also a reactant, and the calculated solids and 100 Pa of O2 can make it up; RPBE's is often many powers of ten above the others', and can give false etching), and the face keeps its structure. In a cycle, residues stay on top and block the face, and a solid that their chemical potentials favour is only noted. The precursor was also run by itself, on the steps that all its cycles on this face share, and once more with its metal's carbides, nitrides, oxides and phosphides free to grow and one atomic layer of the film within reach. Any carbon of its own can also become graphite, with no barrier, in a third such run, and in no other. In those three its own O, and its N except on a nitride, are crowded as its other fragments are. No other solid has a surface of its own, so the model can miss the growth of an oxide that ends a real window. The cycles ended sooner only where they repeated exactly, or were very slow to integrate. Any others are marked as still changing if their deposit varied by over 5% plus 0.005 atoms a nm² in the last 30, unless they swing. A swing's mean can depend on the time steps. The metal and each calculated compound of the film's two elements can grow, with no barrier to nucleation or to mixing, though a bare metal atom reaches a compound only through its pure solid, and one atomic layer of the earlier film can react in each cycle, or in the whole of a reactant's run by itself. Many windows rest on that depth. Si or B that nothing takes up stays adsorbed, so its dose limits itself by assumption. Bare foreign adatoms that are under 1e-20 a site name no solid, unless the face also holds islands of them, or bare carbon chains.", "crowding": "A fragment's binding weakens as in DFT's layers of it, or of one with the same two or more atoms other than H, and steeply beyond the densest, which a small cell can make too sharp for a large ligand. Any other, and NH3, is raised by the layer's spreading pressure times its van der Waals footprint, and if it's volatile by at most its binding. Any attraction in DFT's layers is left out, unless single atoms gather into islands. A gas with a calculated vapour pressure counts as volatile above 1e-4 Pa, a sharp switch that can itself start or stop the growth. Only this cycle's own layers lend their curves, so another cycle on this face may crowd the same fragment differently. A molecule that may lie on top of the layer takes almost no room, so one that evaporates slowly can pile up past a layer. A metal complex's saddle is raised as its reactants are, and any other by the mean of its two sides. There are no hydrogen bonds between unlike species, so NH3 and H2O are hindered too much. In 5678 of our rev-vdW-DF2 calculations of a fragment or a saddle in a layer of another, made after this rule was chosen, the mean rise was 0.52 eV, and 0.80 eV by this rule, whose mean error was 0.50 eV (77% of the rises' mean size). 40% of those layers were of O, CO, Cl or F, and 75% on pure metals. A full layer can jam, since a step's products need their whole size in it, which can give a false lack of growth. Growth can be very sensitive to those sizes: making one residue 7% smaller cut one cycle's a hundredfold, and giving fragments that differ only in H their own sizes, in place of one, moved some onsets by over 200 K, in several functionals alike. The model also assumes that H crowds only H, that bare metal atoms crowd only each other, that a co-reactant's own O, N, halogen, Si, B, Al or Zn species crowd only each other (but for O beside a halide or oxide precursor), and that all the rest crowd each other. In DFT's layers those groups do crowd each other. The assumption stands in for a real layer's defects and for reactions on top of it, so the groups' amounts can add up to more than a real face holds. One further run has a single group."}, "checks_against_measurements": ["This model missed our pass mark against published processes (70% of each outcome right, and temperatures within 50 K, better than guessing their median and 75% in order). So did an earlier version, whose cases guided its changes. It ran at its own doses, on flat faces, and is fitted to no case, but wasn't built blind to any. Growth counted, self-limited or not, at any temperature that the paper tried, unless one foreign solid stayed favoured. The figures are rev-vdW-DF2's. Its new cases are too few for a pass. Of 6 processes that grew the metal, it grew it in 3, but all of those are just old cases with one more dose. In 6 that grew an oxide or a nitride, it grew no metal, but nothing else either. For 7 precursors, its temperatures of decomposition were a mean 219 K from the published ones (42% of the absolute temperature; +162 K with its sign), or 120 K (23%; +40 K) if their carbon can become graphite, against 85 K for guessing their median. Many of the published ones are only upper bounds, and one is disputed. On the old cases, which are no test of the changes, it grew the metal in 19 of the 24 that did (RPBE in 4, and rev-vdW-DF2 in 2 if every adsorbate crowds every other), and wrongly in 3 of the 11 that didn't. It was off by 78 K (16%; +58 K) in 18 lowest reported temperatures of growth, against 47 K for guessing, and by 267 K (50%; +255 K) in 8 of decomposition, or 126 K (24%; +37 K) with graphite, against 86 K. Temperatures outside 50 to 650 °C count as those ends, and without graphite 9 of the 15 precursors didn't decompose below 650 °C. Most of the processes that grew the metal burn the ligands of Ru, Rh or Ir, and none confirms the model's growth from a chloride, or of a silicide or an aluminide.", "The model also missed our pass mark on published processes for Co, Cu, Ni, Pt, W and four nitrides, with no silicide or aluminide among them. They were listed beforehand, but the model was then changed after runs on closely related cycles, and a few weren't calculated. In rev-vdW-DF2 it grew the metal in 13 of 15 that did (7 if every adsorbate crowds every other, and 4 in RPBE), though two of those were only a Cu precursor's own decomposition. The count stayed at 13 until more of nitrogen's steps were added, which made it 14, but that came after these results had been seen, so the gain is no test. It grew the metal in just 2 of 12 more that had been set aside as poorer tests. It grew a conducting nitride in 2 of 10 that did, and only from 450 °C. Of 28 that gave an oxide, another nitride or nothing, it wrongly grew the conductor in 11 (4 with that crowding), and nothing in 14. With O₂ or O₃ as the only co-reactant, all 12 processes of Co, Cu, Ni and W really gave oxides, but it gave the metal in 7. It was off by a mean 122 K (23% of the absolute temperature; +89 K with its sign) in 11 lowest reported temperatures of growth, most of all on the nitrides, against 79 K for guessing their median. In 11 temperatures of decomposition, many only bounds and none on Cu or Ni, it was off by 264 K (51%; +264 K), or 135 K (26%; +84 K) with graphite, against 66 K. Those figures count as 650 °C the 2 that didn't grow below that, and the 7 that didn't decompose (1 with graphite).", "Against the tabulated enthalpies of 26 whole reactions of 12 precursors (halides, carbonyls and RuO₄), for each molecule of precursor, the mean absolute error was 1.57 eV (47% of the mean size) in rev-vdW-DF2, 1.59 (47%) in r²SCAN+rVV10, 1.94 (57%) in optB88-vdW and 1.76 (52%) in RPBE. Every one was too far uphill in every method, so the methods' spread doesn't show this error. VASP repeated three of them in all but RPBE, and was a further 0.05 to 0.36 eV uphill (2% to 13% of the error). In rev-vdW-DF2, 93 differences between them of over 0.3 eV (5.1 on average) were 15% off, and 95% had the right sign. So rev-vdW-DF2 missed our pass mark (0.5 eV and 15%). For 3 that burn two precursors' ligands, the mean absolute error was 5.53 eV (8.9% of the mean size) in rev-vdW-DF2, 4.46 (7.1%) in r²SCAN+rVV10, 5.67 (9.1%) in optB88-vdW and 4.88 (7.8%) in RPBE. So rev-vdW-DF2 missed our pass mark (the same).", "Against 15 barriers of small molecules on Ru, Rh, Ir and NiAl, derived from measurements (three are those of functionals that match molecular beams, one of them RPBE), the mean absolute error was 0.41 eV (46% of the mean size) in rev-vdW-DF2, 0.50 (55%) in r²SCAN+rVV10, 0.35 (39%) in optB88-vdW and 0.16 (18%) in RPBE. On average rev-vdW-DF2 put the 7 from the gas 0.56 eV (77%) too low, the 5 splittings on the surface 0.29 eV (31%) too low and the 3 recombinations 0.28 eV (22%) too high. In rev-vdW-DF2, 29 differences between them of over 0.2 eV (0.87 on average) were 58% off, and 86% had the right sign. So rev-vdW-DF2 missed our pass mark (0.2 eV and 25%, with differences under 50% off and 85% right in sign). RPBE met it. Trends between faces are barely tested. No measured case had a halogen, a precursor or a large ligand, or was on Mo or a silicide.", "Against 9 binding energies of H, O and small molecules on Ru, Rh and Ir, derived from measurements, the mean absolute error was 0.33 eV (29% of the mean size) in rev-vdW-DF2, 0.49 (43%) in r²SCAN+rVV10, 0.33 (29%) in optB88-vdW and 0.29 (25%) in RPBE. In rev-vdW-DF2, all of them were too strong. RPBE's error is mostly that of NH₃ and two alkanes, which it binds too weakly or not at all. In rev-vdW-DF2, 7 differences between them of over 0.2 eV (0.61 on average) were 25% off, and 100% had the right sign. So rev-vdW-DF2 missed our pass mark (0.2 eV and 25%, with differences under 50% off and 85% right in sign). Trends between faces are barely tested. No measured case had a halogen, a precursor or a large ligand, or was on Mo or a compound."], "this_network": {"fragments": 50, "steps": {"with a saddle": 59, "with no saddle on their lowest proposed path": 5, "with an estimated top": 6, "dropped, since a fragment of theirs falls apart by itself": 2}, "layers": 8}, "how_steps_are_given": "Each functional's list is the reaction energy and the barrier (electronic, in eV), and log10 of the rate constant per second at 200, 300 and 400 °C. All are for the bare face, and count from reactants that lie apart, so crowding changes them. A rate is the constant times each reactant's coverage, and a landing's is for one site at its dose's pressure. The bonds and the prefactor are rev-vdW-DF2's, and the prefactor goes with the electronic barrier at 300 °C. The lists of fastest steps rank only scissions, chosen transfers and desorption, and not additions or most other reverse steps, which may be faster.", "cycle": {"simulation": "rev-vdW-DF2's at 400 °C", "outcome": "no growth of TiSi2", "route": "A closed route for one unit of film, which doesn't run at any useful rate. It's pieced together from the commonest steps in any of that simulation's cycles, with a preference for taking up a co-reactant and for ordinary by-products.", "net": {"reaction": "TiBr4(g) + Si2Cl6(g) + 5 H2(g) → TiSi2(s) + 4 HBr(g) + 6 HCl(g)", "electronic energy, and free energy at 200, 300 and 400 °C with each gas at 1 bar, in eV": {"rev-vdW-DF2": [7.55, 5.35, 4.9, 4.47], "r²SCAN+rVV10": [8.05, 5.84, 5.4, 4.97], "optB88-vdW": [8.38, 6.17, 5.73, 5.29], "RPBE": [7.2, 5.0, 4.55, 4.12]}, "agreement": "The functionals agree on the sign at 300 °C, where they differ by up to 1.18 eV, or 23% of its mean size.", "by_other_methods": {"about": "Enthalpy at 298 K, partly from measurement. The gases and the solid's free atoms are in each method, in Gaussians, with rev-vdW-DF2's vibrations. The atoms condense by their elements' measured enthalpies of sublimation (CRC Handbook, 2000), and a compound forms from its elements in rev-vdW-DF2. It has no spin–orbit coupling, whose lowering of a heavy atom would put deposition further downhill. No rate or simulation uses it. Against the tabulated enthalpies of 12 reductions of gaseous halides and oxides by H₂, the mean absolute error was 0.46 eV (20% of the mean size) in ωB97M-V, 0.55 (23%) in ωB97M(2) and 0.35 (15%) in CCSD(T). So ωB97M-V missed our pass mark (0.5 eV and 15%). On the 26 reactions by which the slabs' methods were checked, the mean absolute error was 0.72 eV (21% of the mean size) in ωB97M-V, 0.85 (25%) in ωB97M(2) and 0.32 (9.4%) in CCSD(T). On the 3 that burn ligands, the mean absolute error was 1.68 eV (2.7% of the mean size) in ωB97M-V, 1.68 (2.7%) in ωB97M(2) and 0.32 (2.1%) in CCSD(T) (on the 1 that gave a value). No scored case had Rh or Ir.", "enthalpy_at_25_°C_eV": {"CCSD(T)": 6.71, "ωB97M-V": 6.29, "ωB97M(2)": 6.89}}}, "doses": [{"dose": "TiBr4", "sum": "TiSi2(s) + TiBr4(g) → 2 TiSi(s) + 4 Br*", "steps": [{"step": "TiBr4(g) → TiBr4*", "rev-vdW-DF2": [-0.54, 0.0, 3.6, 3.6, 3.5], "r²SCAN+rVV10": [-0.53, 0.0, 3.6, 3.6, 3.5], "optB88-vdW": [-0.66, 0.0, 3.6, 3.6, 3.5], "RPBE": [0.25, 0.25, -3.3, -2.5, -2.0]}, {"step": "TiBr4* → TiBr3* + Br*", "note": "Its top is the highest of several saddles.", "rev-vdW-DF2": [-1.57, 0.06, 11.7, 11.8, 11.9], "r²SCAN+rVV10": [-1.75, 0.05, 11.8, 11.9, 11.9], "optB88-vdW": [-1.42, 0.07, 11.6, 11.8, 11.8], "RPBE": [-0.56, 0.31, 9.1, 9.6, 10.0], "bonds_at_the_saddle": "Ti–Br 2.37 Å", "log10_prefactor": 12.3}, {"step": "TiBr3* → TiBr2* + Br*", "rev-vdW-DF2": [-0.2, 0.49, 7.9, 8.8, 9.4], "r²SCAN+rVV10": [-0.24, 0.59, 6.8, 7.9, 8.7], "optB88-vdW": [-0.06, 0.59, 6.9, 8.0, 8.7], "RPBE": [-0.42, 0.17, 11.4, 11.7, 11.9], "bonds_at_the_saddle": "Ti–Br 3.22 Å", "log10_prefactor": 13.1}, {"step": "TiBr2* → TiBr* + Br*", "rev-vdW-DF2": [-0.33, 0.28, 9.4, 9.9, 10.3], "r²SCAN+rVV10": [-0.36, 0.19, 10.4, 10.8, 11.0], "optB88-vdW": [-0.31, 0.25, 9.8, 10.2, 10.5], "RPBE": [-0.35, 0.02, 12.2, 12.2, 12.2], "bonds_at_the_saddle": "Ti–Br 3.42 Å", "log10_prefactor": 12.4}, {"step": "TiBr* → Ti* + Br*", "rev-vdW-DF2": [0.62, 1.03, 1.2, 3.1, 4.5], "r²SCAN+rVV10": [0.61, 1.15, -0.1, 2.0, 3.5], "optB88-vdW": [0.7, 1.04, 1.1, 3.1, 4.4], "RPBE": [0.83, 1.34, -2.1, 0.3, 2.1], "bonds_at_the_saddle": "Ti–Br 2.99 Å", "log10_prefactor": 12.2}, {"step": "Ti* → Ti(s)", "reaction_energy_eV": {"rev-vdW-DF2": 0.47, "r²SCAN+rVV10": 0.6, "optB88-vdW": 0.43, "RPBE": 0.49}}, {"step": "TiSi2(s) → TiSi(s) + Si*", "reaction_energy_eV": {"rev-vdW-DF2": 0.1, "r²SCAN+rVV10": 0.0, "optB88-vdW": -0.03, "RPBE": 0.07}}, {"step": "Ti(s) + Si* → TiSi(s)", "reaction_energy_eV": {"rev-vdW-DF2": -1.53, "r²SCAN+rVV10": -1.63, "optB88-vdW": -1.45, "RPBE": -1.49}}]}, {"dose": "Si2Cl6", "sum": "2 TiSi(s) + Si2Cl6(g) → 2 TiSi2(s) + 6 Cl*", "steps": [{"step": "Si2Cl6(g) → Si2Cl6*", "rev-vdW-DF2": [-0.48, 0.0, 4.7, 4.4, 4.0], "r²SCAN+rVV10": [-0.49, 0.0, 4.7, 4.5, 4.1], "optB88-vdW": [-0.64, 0.0, 4.7, 4.7, 4.6], "RPBE": [0.4, 0.4, -4.2, -3.2, -2.5]}, {"step": "Si2Cl6* → SiCl2SiCl3* + Cl*", "rev-vdW-DF2": [-1.21, 0.42, 8.0, 8.8, 9.3], "r²SCAN+rVV10": [-1.3, 0.58, 6.3, 7.4, 8.1], "optB88-vdW": [-1.14, 0.5, 7.2, 8.1, 8.8], "RPBE": [-0.65, 0.9, 3.0, 4.6, 5.8], "bonds_at_the_saddle": "Si–Cl 2.29 Å", "log10_prefactor": 12.5}, {"step": "SiCl2SiCl3* → SiCl3* + SiCl2*", "rev-vdW-DF2": [-0.61, 0.55, 6.9, 7.9, 8.6], "r²SCAN+rVV10": [-0.71, 0.75, 4.9, 6.2, 7.2], "optB88-vdW": [-0.51, 0.65, 5.9, 7.1, 8.0], "RPBE": [-0.48, 0.75, 4.8, 6.2, 7.2], "bonds_at_the_saddle": "Si–Si 2.71 Å", "log10_prefactor": 12.8}, {"step": "SiCl3* → SiCl2* + Cl*", "rev-vdW-DF2": [-0.6, 0.35, 8.8, 9.5, 9.9], "r²SCAN+rVV10": [-0.65, 0.55, 6.8, 7.8, 8.5], "optB88-vdW": [-0.5, 0.42, 8.1, 8.8, 9.4], "RPBE": [-0.47, 0.42, 8.1, 8.9, 9.4], "bonds_at_the_saddle": "Cl–Si 2.39 Å", "log10_prefactor": 12.6}, {"step": "SiCl2* → SiCl* + Cl*", "times": "2", "rev-vdW-DF2": [-0.72, 0.4, 8.2, 9.0, 9.5], "r²SCAN+rVV10": [-0.73, 0.6, 6.2, 7.3, 8.0], "optB88-vdW": [-0.6, 0.45, 7.7, 8.5, 9.1], "RPBE": [-0.56, 0.66, 5.4, 6.7, 7.5], "bonds_at_the_saddle": "Si–Cl 2.38 Å", "log10_prefactor": 12.5}, {"step": "SiCl* → Cl* + Si*", "times": "2", "rev-vdW-DF2": [-0.18, 0.71, 5.0, 6.3, 7.2], "r²SCAN+rVV10": [-0.22, 0.82, 3.9, 5.4, 6.4], "optB88-vdW": [-0.23, 4.7, 6.0, 7.0], "RPBE": [0.05, 0.78, 4.3, 5.7, 6.7], "bonds_at_the_saddle": "Si–Cl 2.57 Å", "log10_prefactor": 12.6}, {"step": "TiSi(s) + Si* → TiSi2(s)", "times": "2", "reaction_energy_eV": {"rev-vdW-DF2": -0.1, "r²SCAN+rVV10": 0.0, "optB88-vdW": 0.03, "RPBE": -0.07}}]}, {"dose": "H2", "sum": "5 H2(g) + 4 Br* + 6 Cl* → 4 HBr(g) + 6 HCl(g)", "steps": [{"step": "H2(g) → H2*", "times": "5", "rev-vdW-DF2": [-0.05, 0.0, 5.8, 5.7, 5.7], "r²SCAN+rVV10": [-0.04, 0.0, 5.8, 5.7, 5.7], "optB88-vdW": [-0.06, 0.0, 5.8, 5.7, 5.7], "RPBE": [0.01, 0.01, 5.8, 5.7, 5.7]}, {"step": "H2* → 2 H*", "times": "5", "note": "Its top is the highest of several saddles.", "rev-vdW-DF2": [-0.77, 0.18, 8.2, 8.5, 8.7], "r²SCAN+rVV10": [-0.99, 0.16, 8.4, 8.7, 8.9], "optB88-vdW": [-0.72, 0.2, 8.0, 8.4, 8.6], "RPBE": [-0.57, 0.27, 7.2, 7.7, 8.1], "bonds_at_the_saddle": "H–H 0.77 Å", "log10_prefactor": 10.1}, {"step": "Br* + H* → HBr*", "times": "4", "rev-vdW-DF2": [1.75, 1.78, -5.2, -2.0, 0.3], "r²SCAN+rVV10": [1.96, 1.97, -7.3, -3.7, -1.2], "optB88-vdW": [1.71, 1.75, -4.9, -1.7, 0.5], "RPBE": [1.42, 1.51, -2.3, 0.4, 2.3], "bonds_at_the_saddle": "Br–H 1.61 Å", "log10_prefactor": 13.7}, {"step": "HBr* → HBr(g)", "times": "4", "rev-vdW-DF2": [0.27, 0.27, 11.9, 12.3, 12.6], "r²SCAN+rVV10": [0.27, 0.27, 11.9, 12.3, 12.6], "optB88-vdW": [0.3, 0.3, 11.6, 12.0, 12.3], "RPBE": [-0.01, 0.0, 13.0, 13.1, 13.1], "log10_prefactor": 14.7}, {"step": "Cl* + H* → HCl*", "times": "6", "rev-vdW-DF2": [1.66, 1.71, -4.5, -1.3, 0.9], "r²SCAN+rVV10": [1.87, 1.92, -6.7, -3.1, -0.7], "optB88-vdW": [1.63, 1.7, -4.3, -1.2, 1.0], "RPBE": [1.31, 1.49, -2.0, 0.7, 2.6], "bonds_at_the_saddle": "Cl–H 1.43 Å", "log10_prefactor": 13.7}, {"step": "HCl* → HCl(g)", "times": "6", "rev-vdW-DF2": [0.25, 0.25, 11.9, 12.2, 12.4], "r²SCAN+rVV10": [0.24, 0.24, 11.9, 12.2, 12.4], "optB88-vdW": [0.28, 0.28, 11.5, 11.9, 12.2], "RPBE": [0.01, 0.01, 13.0, 13.1, 13.1], "log10_prefactor": 14.4}]}]}, "competing_reactions": {"fastest_steps_of_each_reactant_and_ligand": {"TiBr4*": [{"step": "TiBr4* + SiCl3* → TiBr3* + SiBrCl3*", "note": "Its top isn't a converged saddle, but is held where a learned potential's was. In DFT further bonds parted beyond its top.", "rev-vdW-DF2": [-0.23, 0.0, 12.5, 12.4, 12.4], "r²SCAN+rVV10": [-0.31, 0.0, 12.7, 12.6, 12.5], "optB88-vdW": [-0.14, 0.0, 12.8, 12.7, 12.6], "RPBE": [0.2, 0.2, 9.6, 10.0, 10.4], "log10_prefactor": 12.4}, {"step": "TiBr4* → TiBr4(g)", "rev-vdW-DF2": [0.54, 0.54, 11.5, 12.3, 12.8], "r²SCAN+rVV10": [0.53, 0.53, 11.5, 12.3, 12.8], "optB88-vdW": [0.66, 0.66, 10.1, 11.2, 11.9], "RPBE": [-0.25, 0.0, 13.0, 13.1, 13.1], "log10_prefactor": 17.0}, {"step": "TiBr4* → TiBr3* + Br*", "values": "as above"}], "Si2Cl6*": [{"step": "Si2Cl6* → Si2Cl6(g)", "rev-vdW-DF2": [0.48, 0.48, 12.6, 13.1, 13.1], "r²SCAN+rVV10": [0.49, 0.49, 12.5, 13.1, 13.1], "optB88-vdW": [0.64, 0.64, 10.9, 11.9, 12.5], "RPBE": [-0.4, 0.0, 13.0, 13.1, 13.1], "log10_prefactor": 17.3}, {"step": "Si2Cl6* → SiCl2SiCl3* + Cl*", "values": "as above"}, {"step": "Si2Cl6* → 2 SiCl3*", "note": "Its top isn't a converged saddle, but is held where a learned potential's was. In DFT further bonds parted beyond its top.", "rev-vdW-DF2": [-1.22, 4.3, 5.6, 6.6], "r²SCAN+rVV10": [-1.37, 0.84, 3.2, 4.7, 5.8], "optB88-vdW": [-1.15, 0.82, 3.5, 5.0, 6.0], "RPBE": [-0.66, 1.35, -2.2, 0.3, 2.0], "log10_prefactor": 12.2}], "H2*": [{"step": "H2* → H2(g)", "rev-vdW-DF2": [0.05, 0.05, 11.1, 11.0, 11.0], "r²SCAN+rVV10": [0.04, 0.04, 11.2, 11.1, 11.0], "optB88-vdW": [0.06, 0.06, 11.0, 10.9, 10.9], "RPBE": [-0.01, 0.0, 11.7, 11.5, 11.4], "log10_prefactor": 11.5}, {"step": "H2* → 2 H*", "values": "as above"}, {"step": "H2* + Br* → HBr* + H*", "rev-vdW-DF2": [0.98, 1.41, -5.0, -2.5, -0.7], "r²SCAN+rVV10": [0.97, 1.47, -5.6, -3.0, -1.1], "optB88-vdW": [0.99, 1.44, -5.3, -2.8, -1.0], "RPBE": [0.85, 1.48, -5.7, -3.1, -1.2], "bonds_at_the_saddle": "H–H 0.88 Å, H–Br 1.86 Å", "log10_prefactor": 9.9}]}, "the_precursor_alone": {"about": "One dose and purge of the precursor on the clean face at 400 °C, in rev-vdW-DF2's simulation.", "gases_given_off_less_taken_up_per_nm2": {"TiBr4(g)": -1.8, "TiBr3(g)": 1.2, "SiBr2(g)": 0.012}, "left_on_each_nm2": {"Si*": 3.8, "Br*": 3.5, "TiBr*": 0.15}, "one_of_its_routes": "TiBr4(g) → TiBr3(g) + Br*", "steps": [{"step": "TiBr4(g) → TiBr4*", "values": "as above"}, {"step": "TiBr4* → TiBr3* + Br*", "values": "as above"}, {"step": "TiBr3* → TiBr3(g)", "rev-vdW-DF2": [2.66, 2.66, -8.8, -4.1, -0.8], "r²SCAN+rVV10": [2.61, 2.61, -8.3, -3.6, -0.4], "optB88-vdW": [2.64, 2.64, -8.6, -3.9, -0.7], "RPBE": [1.04, 1.04, 8.5, 10.2, 11.4], "log10_prefactor": 19.3}]}, "by_thermodynamics": {"about": "Each reactant's most favourable overall reaction by itself or with the film, whatever its rate, among the calculated solids and this network's gases, by rev-vdW-DF2's free energy at 300 °C.", "TiBr4": "none", "Si2Cl6": {"reaction": "3/2 TiSi2(s) + Si2Cl6(g) → 5 Si(s) + 3/2 TiCl4(g)", "electronic energy, and free energy at 200, 300 and 400 °C with each gas at 1 bar, in eV": {"rev-vdW-DF2": [-0.51, -0.89, -0.96, -1.03], "r²SCAN+rVV10": [-0.49, -0.87, -0.95, -1.02], "optB88-vdW": [-1.12, -1.5, -1.57, -1.64], "RPBE": [-0.65, -1.03, -1.1, -1.17]}, "agreement": "The functionals agree on the sign at 300 °C, where they differ by up to 0.62 eV, or 54% of its mean size."}, "H2": "none"}, "decomposition_in_the_gas": {"method": "Single points in Gaussian bases in our DFT code, on PBE0-D3(BJ) structures, for the single steps that a search with the learned potential OrbMol-v2 found likeliest. Saddles have transition-state theory's rates, and bonds that break without one a ceiling, from rejoining at every collision. The rates are for 10 Pa of the vapour in 100 Pa of N2, and are forward ones alone, so less is lost where the products rejoin. Surfaces, chains and routes of several steps aren't counted, and can be far faster. Against 5 measured rates of silanes' and aluminium alkyls' eliminations at high pressure, the rates were off by a mean factor of 18.1 in ωB97M-V, 19.8 in PBE0-D3(BJ) and 86.0 in r²SCAN-D4. As free-energy barriers, in ωB97M-V, 8 differences between them of over 0.2 eV (0.68 on average) were 29% off, and 100% had the right sign. So ωB97M-V missed our pass mark (tenfold, with differences under 50% off and 85% right in sign). No transition metal's rate was checked, nor the slowing at low pressure. These rates aren't in the simulation.", "TiBr4": {"fastest_at_400_°C": "TiBr4 → TiBr3 + Br", "doubts": ["Some of these results are doubtful; see the notes after them."], "log10 of a ceiling on the calculated channels' forward rate per second at 200, 300 and 400 °C": {"ωB97M-V": [-13.8, -9.1, -5.9], "PBE0-D3(BJ)": [-16.9, -11.6, -7.9], "r²SCAN-D4": [-20.5, -14.4, -10.3], "ωB97M(2)": [-18.9, -13.2, -9.3], "CCSD(T)": [-18.2, -12.6, -8.8]}, "notes_on_the_results": {"doubts": ["ωB97M-V's energy of TiBr4 → TiBr3 + Br is 44 kJ/mol below CCSD(T)'s 334 (both electronic), so the main value is unsure."]}}, "Si2Cl6": {"fastest_at_400_°C": "Si2Cl6 → SiCl4 + SiCl2", "log10 of the calculated channels' forward rate per second at 200, 300 and 400 °C": {"ωB97M-V": [-7.2, -3.5, -1.0], "PBE0-D3(BJ)": [-7.7, -3.9, -1.3], "r²SCAN-D4": [-7.7, -4.0, -1.3], "ωB97M(2)": [-8.3, -4.4, -1.7], "CCSD(T)": [-8.8, -4.8, -2.1]}}, "H2": {"fastest_at_400_°C": "H2 → 2 H", "log10 of a ceiling on the calculated channels' forward rate per second at 200, 300 and 400 °C": {"ωB97M-V": [-39.8, -31.6, -25.8], "PBE0-D3(BJ)": [-38.0, -30.1, -24.5], "r²SCAN-D4": [-39.4, -31.3, -25.6], "ωB97M(2)": [-39.8, -31.6, -25.8], "CCSD(T)": [-40.2, -31.9, -26.1]}}}}, "simulated_growth": {"about": "Simulated every 25 °C. Growth is the metal's atoms a nm² in the last cycle, and counts from 0.15. It's unlimited, as in chemical vapour deposition, if it's over 30 or if a dose of the precursor by itself still deposits over a quarter as much after 200 to 1,900 s of it, on the shared steps, which lack any traps or routes that this cycle's add. That deposit may then still be changing, by tenfold or more. What one reactant deposits otherwise is named at about that share, and etching is a net loss of the metal. Such rates assume an endless supply of gas. Self-limited growth needn't be saturated, since the cycle may clear the residues that stop a reactant by itself. A window is where growth is self-limited, the metal's share of the deposit is within 9 at.% of the film's, the precursor doesn't go on depositing with its residues, and no foreign solid is named. One is named only if it's favoured at the end of every dose (in unlimited growth, of the precursor's), among the elements and the incomplete set of compounds, nearly all binary, that were calculated. The face also has to hold over one atom a nm² of each of its foreign elements, even if only in whole ligands, so a solid may be favoured within a window too. Of several, the one that gains most for each of its atoms is named, though another may be more stable. All four functionals put every checked deposition from a halide, a carbonyl or RuO4 too far uphill, by about half of its enthalpy's mean size, so a lack of growth, or etching, may be false even where they agree.", "rev-vdW-DF2": {"outcomes": {"50 to 450 °C": "no growth of TiSi2", "475 to 575 °C": "etching", "600 to 650 °C": "etching; a dose converts or removes nearly all of the main solid within reach, so the amounts may depend on that assumed depth"}, "°C": [100, 150, 200, 250, 300, 350, 400], "Ti in a cycle": [0, 0, 0, 0, 0.006, 0.016, 0], "Si in a cycle": [0, 0, 0, 0, 0, 0.015, 0], "Ti from the precursor alone": [0.011, 0, 0, 0, -0.0072, -0.012, "etches all within reach"], "at_400_°C_where_the_cycles_give_no_growth": {"left_on_each_nm2": {"Si*": 3.7, "Br*": 1.8, "TiBr*": 0.19}, "most_limiting_step": "Br* + H* → HBr*, in the dose and purge of H2. Its barrier on the bare face is 1.78 eV. Made ten times faster both ways, it raises the growth a few cycles later from 0.00079 to 0.08, the most of 15 tried that pile up no residue. Over the last 20 of 200 more cycles the mean growth is 0.063 with that haste, and 0.00079 without."}}, "r²SCAN+rVV10": {"outcomes": {"50 to 400 °C": "no growth of TiSi2", "425 to 650 °C": "etching"}, "°C": [100, 150, 200, 250, 300, 350, 400], "Ti in a cycle": [0, 0, 0, -0.022, -0.011, -0.044, -0.096], "Si in a cycle": [0, 0, 0, 0, -0.023, -0.088, -0.19], "Ti from the precursor alone": [0, 0.012, 0, -0.019, -0.022, "etches all within reach", "etches all within reach"], "still_changing_in_the_last_cycle": "275 to 300 °C", "at_400_°C_where_the_cycles_give_no_growth": {"left_on_each_nm2": {"Si*": 11, "Br*": 4.0, "SiBr*": 0.47}}}, "optB88-vdW": {"outcomes": {"50 to 400 °C": "no growth of TiSi2", "425 to 500 °C": "etching", "525 to 650 °C": "etching; a dose converts or removes nearly all of the main solid within reach, so the amounts may depend on that assumed depth"}, "°C": [100, 150, 200, 250, 300, 350, 400], "Ti in a cycle": [0, 0, 0, 0, 0, -0.011, -0.14], "Si in a cycle": [0, 0, 0, 0, 0, -0.023, -0.28], "Ti from the precursor alone": [0, 0, 0, 0, -0.012, "etches all within reach", "etches all within reach"], "at_400_°C_where_the_cycles_give_no_growth": {"left_on_each_nm2": {"Si*": 4.2, "Br*": 1.4}}}, "RPBE": {"outcomes": {"50 to 650 °C": "no growth of TiSi2"}, "°C": [100, 150, 200, 250, 300, 350, 400], "Ti in a cycle": [0, 0, 0, 0, 0, 0, 0], "Si in a cycle": [0, 0, 0, 0, 0, 0, 0], "Ti from the precursor alone": [0, 0, 0, 0, 0, 0, 0], "at_400_°C_where_the_cycles_give_no_growth": {"left_on_each_nm2": {"Si*": 3.8}, "most_limiting_step": "TiBr4* → TiBr3* + Br*, in the dose and purge of TiBr4. Its barrier on the bare face is 0.31 eV. Made ten times faster both ways, it raises the growth a few cycles later from 0.00018 to 0.0012, the most of 5 tried that pile up no residue. Over the last 20 of 200 more cycles the mean growth is 0.0012 with that haste, and 0.00018 without."}}, "rev-vdW-DF2, if every adsorbate crowds every other": {"50 to 400 °C": "no growth of TiSi2", "425 to 650 °C": "etching"}, "rev-vdW-DF2, if a metal atom can join or leave the film with one halogen, as at a kink": {"50 to 450 °C": "no growth of TiSi2", "475 to 575 °C": "etching", "600 to 650 °C": "etching; a dose converts or removes nearly all of the main solid within reach, so the amounts may depend on that assumed depth"}}, "one_simulated_cycle": {"about": "Cycle 71 of rev-vdW-DF2's simulation at 400 °C, on each nm². Only the largest amounts are given.", "doses": [{"dose": "TiBr4", "gases_given_off_less_taken_up": {"TiBr4(g)": -1.5, "TiBr3(g)": 1.4}, "left_after_its_purge": {"Si*": 3.8, "Br*": 3.3, "TiBr*": 0.34}, "change_in_solids": {"TiSi(s)": -0.086, "TiSi2(s)": 0.061}}, {"dose": "Si2Cl6", "gases_given_off_less_taken_up": {"TiBr4(g)": 0.056, "TiBr3(g)": 0.0073}, "left_after_its_purge": {"Si*": 3.7, "Br*": 3.1, "TiBr*": 0.28}, "change_in_solids": {}}, {"dose": "H2", "gases_given_off_less_taken_up": {"HBr(g)": 1.4, "H2(g)": -0.73, "HCl(g)": 0.013}, "left_after_its_purge": {"Si*": 3.7, "Br*": 1.8, "TiBr*": 0.19}, "change_in_solids": {"TiSi(s)": 0.1, "TiSi2(s)": -0.08}}]}, "simulated_window_up_to_400_°C": {"rev-vdW-DF2": "none", "r²SCAN+rVV10": "none", "optB88-vdW": "none", "RPBE": "none", "agreement": "No functional has one.", "rev-vdW-DF2, if every adsorbate crowds every other": "none", "rev-vdW-DF2, if a metal atom can join or leave the film with one halogen, as at a kink": "none"}}